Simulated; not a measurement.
{"material": "amorphous ZrO₂", "defect": "Au in place of Zr", "method": "These results are calculated by density functional theory, in the hybrid HSE06 unless a key names another functional. The film is modelled by 6 periodic cells, with no surface, which were chosen from 12 for a low energy and a wide gap. First the learned potential PET-MAD-S 1.6 quenched them from the melt at about 70 K/ps, with springs to keep hot anions from pairing. r²SCAN then aged each by keeping whichever of over 100 local disturbances lowered it, and r²SCAN+rVV10 relaxed it to zero stress. Plain r²SCAN then relaxed its atoms once more. Each site is a random Zr atom of a cell. The film only relaxes about the defect, and isn't melted or annealed with it, so an impurity that was there during growth may be bonded otherwise. Our plane-wave PAW DFT code relaxed each charge at fixed volume and spin, first in r²SCAN (500 eV) from distorted starts and from the neighbouring charges' structures, and then in HSE06 (450 eV) from the best of those, at Γ. Spin–orbit coupling and zero-point motion are left out. Charged cells have Kumagai and Oba's correction, and vertical levels that of Gake et al., both in our own code, with the film's dielectric constants from perturbation theory in r²SCAN, at Γ in one to three of its cells.", "known_error": "In our tests, mostly on vacancies, H and main-group guests in oxides and nitrides, a site's thermodynamic level in HSE06 moved by 0.05 eV in VASP at the same structures (root mean square), by 0.2 in a cell four times as large, and by 0.2 with 60% more starts, which moved a mean of six sites by 0.1. Most hardly moved, and a few by 1 eV or more. Those starts moved HSE06's vertical levels by 0.4 eV, and formation energies in both HSE06 and r²SCAN by 0.2, apart from two sites in Si₃N₄. Where we compared them, HSE06's gaps of such cells lay from about 1.5 eV under measured ones (SiO₂ and AlN) to about 1 over (Nb₂O₅), so whether a level near an edge is in a real film's gap isn't settled.", "check_against_measurements": "In HSE06, eleven vertical levels in amorphous oxides were 0.9 eV from measured absorption, photoemission and detrapping energies (root mean square), which misses our bar of 0.6, though an absorption also has the attraction that these leave out. The error in a change was 1.2 eV, against 2.1 for predicting none. HSE06's thermodynamic levels in two silicate glasses failed against redox potentials in melts: under 80% of pairs were in order, and changes were worse than predicting none. A melt compensates each charge and these cells don't, and the errors follow the defect's charge, by about 1 eV for each unit.", "definitions": "A level is the Fermi level at which two relaxed charges are equal in energy, whatever barrier lies between them. A vertical level keeps the atoms of its first charge, and has no attraction between electron and hole. Each method's edges are its own highest filled and lowest empty levels of the same cell with nothing added. They can be tail states, and they and the film's own traps can lie on the miscoordinated atoms that a fast quench leaves. U is the level at which a charge gains an electron less that at which it loses one. It is given only at sites where every carrier is on or beside the defect, and the spin on the Au changes in both steps with no bond between anions made or broken, so its mean needn't be the difference of the mean levels. A carrier counts as spread if under about half of it lies in a sphere of 15 atoms' volume. So small a cell can't hold a shallow, hydrogen-like state. A state with no unpaired electron is spin-restricted. Each method has its own state of each charge, which is the lowest that it found, except that one with a spread carrier has to be 0.7 eV lower to count, and one with a carrier trapped elsewhere 0.5 eV. Charges that weren't tried can be lower, as the film itself can trap further carriers. A bond is any contact within 0.45 Å of the covalent radii's sum that no third atom bridges at over 80°. Formation energies have the Fermi level at the method's own valence edge, and exchange atoms with fcc Au and ω-Zr. They leave out what the glass itself gained, where undoing the defect shows a gain. If the Au held all the change, its formal valence would be the charge plus 4. An atom's spin or share is that in its Voronoi cell.", "charges_tried": ["0", "−1", "−2", "−3"], "site": "4 of 6", "place_angstrom": [9.0, 9.47, 4.52], "bonds_of_the_Zr_that_was_there_in_r2scan": "O at 2.06, O at 2.18, O at 2.19, O at 2.21, O at 2.26, O at 2.29, O at 2.29, O at 2.33 Å", "the_host_cells_atoms_by_number_of_bonds_in_r2scan": {"O": {"2": 1, "3": 39, "4": 31, "5": 1}, "Zr": {"5": 1, "6": 10, "7": 18, "8": 6, "9": 1}}, "structure_before_relaxing_made_from_the_r2scan_host": {"lattice_angstrom": [[11.041, -0.107, 0.122], [-0.105, 10.782, 0.028], [0.122, 0.026, 10.953]], "positions_angstrom": {"O1": [5.51, 8.08, 8.32], "O2": [8.86, 9.59, 6.84], "O3": [7.61, 2.28, 3.08], "O4": [1.16, 2.98, 8.62], "O5": [11.15, 0.5, 3.02], "O6": [10.38, 8.75, 3.16], "O7": [1.52, 3.02, 2.98], "O8": [6.47, 6.99, 5.69], "O9": [3.62, 4.67, 4.07], "O10": [1.68, 5.75, 6.64], "O11": [10.13, 2.62, 3.97], "O12": [0.01, 10.02, 5.31], "O13": [8.97, 2.96, 6.81], "O14": [3.44, 6.19, 1.74], "O15": [5.95, 10.81, 1.0], "O16": [10.96, 1.45, 0.61], "O17": [1.36, 7.7, 2.43], "O18": [6.65, 10.37, 7.87], "O19": [3.98, 9.47, 10.57], "O20": [6.3, 4.5, 7.44], "O21": [0.98, 7.93, 10.6], "O22": [0.72, 5.46, 1.34], "O23": [4.55, 5.43, 10.55], "O24": [4.47, 9.23, 6.11], "O25": [5.47, 8.26, 1.84], "O26": [9.02, 11.32, 9.09], "O27": [6.74, 1.75, 6.03], "O28": [7.2, 5.17, 1.77], "O29": [3.93, 6.95, 5.13], "O30": [5.68, 6.32, 3.46], "O31": [2.52, 0.99, 10.52], "O32": [7.64, -1.32, 10.39], "O33": [5.76, 2.84, 0.75], "O34": [9.82, 8.29, 8.94], "O35": [1.56, 7.88, 5.03], "O36": [2.75, 9.08, 8.3], "O37": [1.91, 10.08, 1.52], "O38": [4.08, 3.5, 6.29], "O39": [7.22, 4.72, 9.86], "O40": [0.88, 5.55, 4.19], "O41": [8.94, 8.22, 0.98], "O42": [7.56, 8.13, 3.37], "O43": [6.88, 9.59, 5.28], "O44": [6.84, 4.45, 4.73], "O45": [9.06, 0.79, 5.12], "O46": [0.67, 7.89, 7.31], "O47": [8.34, 10.53, 2.71], "O48": [5.5, -0.41, 3.36], "O49": [9.83, 6.15, 10.54], "O50": [5.21, 0.97, 9.47], "O51": [3.99, 3.34, 8.91], "O52": [4.86, 1.91, 4.15], "O53": [9.47, 3.35, 9.7], "O54": [9.57, 6.08, 2.7], "O55": [1.84, 5.56, 9.3], "O56": [7.26, 2.23, 8.6], "O57": [9.19, 7.46, 5.36], "O58": [6.47, 7.07, 10.67], "O59": [8.13, 1.59, 0.54], "O60": [2.18, 0.72, 4.27], "O61": [10.13, 5.5, 7.65], "O62": [3.83, 1.21, 1.72], "O63": [4.37, 0.84, 7.04], "O64": [9.39, 4.86, 4.84], "O65": [3.43, 8.74, 3.34], "O66": [2.5, 3.34, 0.59], "O67": [1.54, 2.87, 5.88], "O68": [10.7, 0.94, 7.19], "O69": [9.55, 3.51, 1.63], "O70": [7.68, 6.7, 8.24], "O71": [0.52, 10.59, 9.18], "O72": [4.08, 5.98, 7.49], "Zr73": [10.72, 9.62, 7.65], "Zr74": [2.8, 7.58, 6.77], "Zr75": [7.3, 9.25, 1.59], "Zr76": [3.0, 2.78, 4.47], "Zr77": [8.45, 4.33, 8.25], "Zr78": [0.15, 6.69, 9.0], "Zr79": [5.44, 2.51, 7.7], "Zr80": [7.26, 0.61, 10.04], "Zr81": [8.38, 7.53, 10.12], "Zr82": [1.66, 1.44, 1.62], "Zr83": [7.89, 3.7, 0.48], "Zr84": [10.78, 4.38, 3.03], "Zr85": [10.85, 1.71, 9.5], "Zr86": [5.32, 11.05, 5.41], "Zr87": [4.04, 9.83, 1.67], "Zr88": [5.87, 1.57, 2.38], "Zr89": [5.1, 5.24, 5.52], "Zr90": [5.41, 8.26, 4.19], "Zr91": [10.85, 6.29, 5.84], "Zr92": [1.23, 9.45, 3.61], "Zr93": [1.96, 9.71, 10.28], "Zr94": [7.88, 6.15, 3.91], "Zr95": [2.4, 4.1, 7.58], "Zr96": [2.4, 5.25, 0.23], "Zr97": [5.48, 6.19, 1.32], "Zr98": [2.59, 6.54, 3.58], "Zr99": [8.26, 3.01, 4.91], "Zr100": [0.26, 1.38, 5.06], "Zr101": [9.49, 1.45, 2.2], "Zr102": [7.15, 8.35, 7.05], "Zr103": [4.1, 2.28, 10.67], "Zr104": [10.69, 7.28, 1.55], "Zr105": [8.44, 0.9, 7.16], "Zr106": [4.62, 9.93, 8.41], "Zr107": [5.67, 6.0, 8.92], "Au108": [9.0, 9.47, 4.52]}}, "gap_in_hse06_ev": 4.98, "gap_in_r2scan_ev": 3.82, "levels": [{"charges": "0/−1", "above_valence_edge_in_hse06_ev": 1.19, "below_conduction_edge_in_hse06_ev": 3.79, "above_valence_edge_in_r2scan_ev": 0.69}, {"charges": "−1/−2", "above_valence_edge_in_hse06_ev": 2.76, "below_conduction_edge_in_hse06_ev": 2.22, "above_valence_edge_in_r2scan_ev": 2.05}, {"charges": "−2/−3", "above_valence_edge_in_hse06_ev": 2.02, "below_conduction_edge_in_hse06_ev": 2.96, "above_valence_edge_in_r2scan_ev": 1.26}, {"charges": "−1/−3", "above_valence_edge_in_hse06_ev": 2.39, "below_conduction_edge_in_hse06_ev": 2.59, "above_valence_edge_in_r2scan_ev": 1.65}], "vertical_levels": [{"from_charge": "0", "to_charge": "−1", "above_valence_edge_in_hse06_ev": 2.27, "below_conduction_edge_in_hse06_ev": 2.71}, {"from_charge": "−1", "to_charge": "0", "above_valence_edge_in_hse06_ev": 0.27, "below_conduction_edge_in_hse06_ev": 4.71}, {"from_charge": "−1", "to_charge": "−2", "above_valence_edge_in_hse06_ev": 4.33, "below_conduction_edge_in_hse06_ev": 0.65}, {"from_charge": "−2", "to_charge": "−1", "above_valence_edge_in_hse06_ev": 1.31, "below_conduction_edge_in_hse06_ev": 3.67}, {"from_charge": "−2", "to_charge": "−3", "above_valence_edge_in_hse06_ev": 4.11, "below_conduction_edge_in_hse06_ev": 0.87}, {"from_charge": "−3", "to_charge": "−2", "above_valence_edge_in_hse06_ev": 0.69, "below_conduction_edge_in_hse06_ev": 4.29}], "u_by_charge_in_hse06_ev": {"−1": 1.57, "−2": -0.74}, "states_in_hse06": [{"charge": "0", "unpaired_electrons": 1, "carriers": "on or beside the defect", "lowest_of_the_charges_tried_at_fermi_levels": "below 1.19 eV", "formation_energy_in_r2scan_ev": 12.8, "bonds_of_the_added_Au": "O at 1.93, O at 2.02, O at 2.02, O at 2.06, O at 2.15 Å", "atoms_with_most_spin": [{"atom": "O42", "spin": 0.42, "from_the_added_atom_angstrom": 2.2, "bonds": "Zr at 2.10, Au at 2.15, Zr at 2.18, Zr at 2.31 Å"}, {"atom": "Au108", "spin": 0.37}], "other_minima": [{"uncorrected_energy_over_this_in_hse06_ev": 0.07, "unpaired_electrons": 1, "carriers": "some trapped elsewhere in the film"}, {"uncorrected_energy_over_this_in_hse06_ev": 0.51, "unpaired_electrons": 1}], "unpaired_electrons_tried_in_either_method": [1, 3], "starts": {"HSE06": 3, "r²SCAN": 10}, "largest_force_ev_per_angstrom": 0.015, "relaxed_positions_of_atoms_that_moved_over_0.15_angstrom": {"O2": [8.89, 9.62, 7.14], "O3": [7.59, 2.09, 3.23], "O6": [10.44, 8.59, 3.25], "O12": [0.44, 10.12, 5.5], "O18": [6.61, 10.42, 7.64], "O21": [1.12, 7.84, 10.61], "O23": [4.61, 5.72, 10.49], "O24": [4.71, 9.25, 6.07], "O25": [5.32, 8.27, 1.91], "O26": [9.0, 11.49, 9.23], "O28": [7.11, 5.04, 1.85], "O32": [7.68, -1.24, 10.25], "O34": [10.06, 8.29, 9.02], "O39": [7.23, 4.87, 9.92], "O41": [9.07, 8.32, 0.9], "O42": [7.38, 7.88, 3.15], "O43": [7.04, 9.51, 5.12], "O45": [9.13, 0.94, 5.28], "O47": [8.3, 10.35, 2.62], "O57": [9.21, 7.6, 5.42], "O58": [6.79, 7.29, 11.09], "O60": [2.23, 0.8, 3.97], "O66": [2.65, 3.43, 0.57], "O69": [9.42, 3.47, 1.72], "Zr75": [7.18, 9.08, 1.34], "Zr81": [8.52, 7.59, 10.04], "Zr86": [5.49, 11.1, 5.4], "Zr94": [7.78, 5.9, 3.73], "Au108": [8.82, 9.13, 4.15]}}, {"charge": "−1", "unpaired_electrons": 0, "carriers": "on or beside the defect", "lowest_of_the_charges_tried_at_fermi_levels": "above 1.19 eV and below 2.39 eV", "formation_energy_in_r2scan_ev": 13.48, "correction_included_in_hse06_ev": 0.07, "bonds_of_the_added_Au": "O at 1.92, O at 2.03, O at 2.03, O at 2.06, O at 2.45 Å", "other_minima": [{"uncorrected_energy_over_this_in_hse06_ev": 1.02, "unpaired_electrons": 2}], "unpaired_electrons_tried_in_either_method": [0, 2], "starts": {"HSE06": 2, "r²SCAN": 15}, "largest_force_ev_per_angstrom": 0.023, "relaxed_positions_of_atoms_that_moved_over_0.15_angstrom": {"O2": [8.88, 9.67, 7.18], "O3": [7.59, 2.08, 3.26], "O6": [10.49, 8.62, 3.25], "O12": [0.5, 10.16, 5.53], "O13": [8.94, 3.08, 6.92], "O18": [6.61, 10.43, 7.59], "O23": [4.59, 5.72, 10.49], "O24": [4.74, 9.24, 6.05], "O25": [5.24, 8.27, 1.84], "O26": [8.99, 11.51, 9.26], "O28": [7.06, 5.02, 1.83], "O30": [5.46, 6.2, 3.46], "O32": [7.66, -1.23, 10.26], "O33": [5.78, 2.71, 0.63], "O34": [10.05, 8.3, 9.0], "O41": [9.07, 8.33, 0.89], "O42": [7.27, 7.76, 3.01], "O43": [7.08, 9.5, 5.09], "O45": [9.12, 1.01, 5.31], "O47": [8.33, 10.35, 2.62], "O57": [9.32, 7.71, 5.53], "O58": [6.76, 7.26, 11.02], "O59": [8.06, 1.57, 0.69], "O60": [2.25, 0.8, 3.94], "O66": [2.63, 3.41, 0.56], "O69": [9.4, 3.48, 1.73], "Zr75": [7.19, 9.06, 1.4], "Zr81": [8.5, 7.64, 10.03], "Zr86": [5.53, 11.08, 5.4], "Zr94": [7.71, 5.91, 3.65], "Zr101": [9.43, 1.38, 2.33], "Zr102": [7.25, 8.42, 6.9], "Zr106": [4.67, 9.92, 8.27], "Au108": [8.89, 9.17, 4.18]}}, {"charge": "−2", "unpaired_electrons": 1, "carriers": "on or beside the defect", "formation_energy_in_r2scan_ev": 15.53, "correction_included_in_hse06_ev": 0.24, "bonds_of_the_added_Au": "O at 2.03, O at 2.23, O at 2.28, O at 2.34, O at 2.43 Å", "atoms_with_most_spin": [{"atom": "Au108", "spin": 0.56}, {"atom": "O6", "spin": 0.12, "from_the_added_atom_angstrom": 2.0, "bonds": "Zr at 2.02, Au at 2.03, Zr at 2.17 Å"}, {"atom": "O57", "spin": 0.11, "from_the_added_atom_angstrom": 2.3, "bonds": "Zr at 2.01, Zr at 2.21, Au at 2.34 Å"}], "unpaired_electrons_tried_in_either_method": [1], "starts": {"HSE06": 2, "r²SCAN": 11}, "largest_force_ev_per_angstrom": 0.013, "relaxed_positions_of_atoms_that_moved_over_0.15_angstrom": {"O1": [5.72, 8.08, 8.17], "O2": [8.93, 9.76, 7.01], "O6": [10.51, 8.67, 3.24], "O8": [6.56, 6.93, 5.57], "O12": [0.5, 10.17, 5.53], "O13": [8.92, 3.1, 6.88], "O23": [4.5, 5.6, 10.48], "O26": [9.0, 11.47, 9.23], "O30": [5.48, 6.24, 3.42], "O42": [7.32, 7.87, 3.15], "O45": [9.13, 1.05, 5.27], "O47": [8.27, 10.56, 2.52], "O57": [9.28, 7.54, 5.81], "O60": [2.26, 0.8, 3.95], "O64": [9.28, 4.91, 4.74], "Zr94": [7.69, 5.95, 3.65], "Zr102": [7.49, 8.27, 6.87], "Zr106": [4.73, 9.89, 8.2], "Au108": [8.91, 9.3, 4.31]}}, {"charge": "−3", "unpaired_electrons": 0, "carriers": "on or beside the defect", "lowest_of_the_charges_tried_at_fermi_levels": "above 2.39 eV", "formation_energy_in_r2scan_ev": 16.79, "correction_included_in_hse06_ev": 0.48, "bonds_of_the_added_Au": "O at 2.00, O at 2.01 Å", "unpaired_electrons_tried_in_either_method": [0, 2], "starts": {"HSE06": 1, "r²SCAN": 12}, "largest_force_ev_per_angstrom": 0.015, "relaxed_positions_of_atoms_that_moved_over_0.15_angstrom": {"O1": [5.67, 8.1, 8.18], "O2": [8.9, 9.79, 6.91], "O3": [7.65, 2.5, 3.03], "O6": [10.5, 9.03, 2.71], "O12": [0.53, 10.22, 5.52], "O13": [8.88, 3.13, 6.86], "O18": [6.72, 10.42, 8.0], "O24": [4.2, 9.27, 6.13], "O30": [5.53, 6.28, 3.38], "O42": [7.38, 8.0, 3.31], "O43": [6.62, 9.53, 5.42], "O45": [9.1, 1.11, 5.22], "O47": [7.99, 10.83, 2.58], "O54": [9.53, 6.07, 2.55], "O57": [9.2, 7.4, 6.09], "O60": [2.34, 0.78, 3.91], "O64": [9.27, 4.95, 4.7], "Zr88": [6.07, 1.46, 2.36], "Zr94": [7.68, 5.99, 3.63], "Zr102": [7.43, 8.32, 6.88], "Au108": [9.65, 8.34, 4.38]}}]}